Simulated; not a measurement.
{"formula": "RbLi2Ga2(BO3)3", "space_group": "P2/c", "property": "lattice thermal conductivity", "of": {"temperature_K": 300}, "method": {"name": "the phonons' Boltzmann equation with three-phonon, four-phonon and isotope scattering, and wave-like tunnelling between branches, on forces from r²SCAN", "program": "The DFT code, and phono3py 4.13, with our own scripts for the force constants, the four-phonon rates and the isotopes' scattering", "known_error": "In our test of r²SCAN near 300 K on 44 crystals that are bonded in three dimensions, it lay typically 13% above single crystals' measured values and 50% above polycrystals', and one in ten was off by a factor of 2. Our first tests had four-phonon rates from the quartic constants alone. With this record's method, on r²SCAN's or r²SCAN+rVV10's forces from the DFT code, 68 crystals' conductivities near 300 K lay a median of 12% above their measured values, and missed them by a factor of 1.3 on average. Most of those have no molecular ion."}, "notes": ["The conductivity is a mean over directions, for the perfect lattice as it is at 0 K, whether or not that survives to this temperature.", "The force constants were fitted to the forces in 70 randomly displaced supercells, with Born charges found by perturbation theory with r²SCAN.", "The strongest bonds set the cubic forces' share, which says little of a loosely held atom.", "The carriers' medians are weighted by the heat that each mode carries, and that of the free path needn't be the product of the other two. These medians follow whichever modes still carry the heat, so more scattering can raise them.", "The carriers' speed along a direction is only its part that way, and the figures that name no direction are of the mean.", "Branches are counted from the lowest at each wavevector.", "The phonons' mesh has 147 wavevectors, and a listed mode's share of the heat is that of all its equivalent wavevectors together. The modes nearest Γ also stand for the longer waves that the mesh misses, so their shares, and those of the lowest frequencies, depend on the mesh.", "Tunnelling between branches is in the conductivity, and is left out of the shares of the heat and of the medians.", "Wavevectors q are in the reciprocal axes of the conventional cell.", "The remaining notes are on the crystal's structure and ground state.", "The gap in r²SCAN is typically 20 to 30% too narrow, by our tests."], "values": {"conductivity_W_per_m_K": 2.2, "conductivity_by_axis_W_per_m_K": {"a": 2.2, "b": 2.5, "c": 1.9}, "principal_conductivities_W_per_m_K": [1.3, 2.5, 2.9], "isotopically_pure_conductivity_W_per_m_K": 2.2, "conductivity_in_100_nm_grains_W_per_m_K": 1.9, "conductivity_by_axis_within_one_100_nm_grain_W_per_m_K": {"a": 1.9, "b": 2.2, "c": 1.5}, "frequency_below_which_heat_is_carried_in_100_nm_grains_cm-1": {"50%": 79, "90%": 218}, "percent_of_heat_by_the_lowest_three_branches_in_100_nm_grains": 37, "lattice_thermal_diffusivity_mm2_per_s": 0.98, "isochoric_heat_capacity_MJ_per_m3_K": 2.26, "heat_carriers": {"median_free_path_nm": 11, "median_speed_km_per_s": 2.1, "median_lifetime_ps": 4.7, "percent_of_heat_capacity_that_carries_half_the_heat": 1.4}, "heat_carriers_along_the_best_direction": {"median_speed_km_per_s": 1.7, "median_lifetime_ps": 5.6, "percent_of_heat_capacity_that_carries_half_the_heat": 0.5}, "heat_carriers_along_the_worst_direction": {"median_speed_km_per_s": 1.4, "median_lifetime_ps": 9.5, "percent_of_heat_capacity_that_carries_half_the_heat": 0.34}, "frequency_below_which_heat_is_carried_cm-1": {"50%": 62, "90%": 208}, "percent_of_heat_by_frequency_cm-1": {"0 to 25": 10, "25 to 50": 34, "50 to 75": 10, "75 to 100": 13, "100 to 125": 9, "125 to 150": 5, "150 to 175": 4, "175 to 200": 4, "200 to 225": 4, "225 to 250": 3, "over 250": 5}, "percent_of_heat_by_branch": {"1": 19, "2": 16, "3": 11, "4": 4, "5": 2, "6": 2, "7 to 102": 47}, "modes_that_carry_the_most_heat": [{"branch": 3, "at": "q = (1/7, 0, 0)", "equivalent_wavevectors": 2, "frequency_cm-1": 38, "speed_km_per_s": 6.2, "lifetime_ps": 14, "percent_of_heat": 6.4}, {"branch": 2, "at": "q = (1/7, 1/7, 0)", "equivalent_wavevectors": 4, "frequency_cm-1": 44, "speed_km_per_s": 4.0, "lifetime_ps": 9.1, "percent_of_heat": 3.8}, {"branch": 2, "at": "q = (1/7, 0, 0)", "equivalent_wavevectors": 2, "frequency_cm-1": 20, "speed_km_per_s": 2.6, "lifetime_ps": 41, "percent_of_heat": 3.3}, {"branch": 4, "at": "q = (0, 0, 1/3)", "equivalent_wavevectors": 2, "frequency_cm-1": 49, "speed_km_per_s": 4.2, "lifetime_ps": 8.5, "percent_of_heat": 2.3}, {"branch": 1, "at": "q = (0, 0, 1/3)", "equivalent_wavevectors": 2, "frequency_cm-1": 23, "speed_km_per_s": 2.7, "lifetime_ps": 20, "percent_of_heat": 2.2}, {"branch": 1, "at": "q = (0, 1/7, 1/3)", "equivalent_wavevectors": 4, "frequency_cm-1": 31, "speed_km_per_s": 2.2, "lifetime_ps": 17, "percent_of_heat": 2.2}, {"branch": 1, "at": "q = (0, 1/7, 0)", "equivalent_wavevectors": 2, "frequency_cm-1": 23, "speed_km_per_s": 2.2, "lifetime_ps": 25, "percent_of_heat": 2.0}, {"branch": 1, "at": "q = (1/7, 0, 0)", "equivalent_wavevectors": 2, "frequency_cm-1": 20, "speed_km_per_s": 2.6, "lifetime_ps": 20, "percent_of_heat": 1.6}], "heat_capacity_weighted_anharmonic_linewidth_percent_of_frequency": 2.1, "cubic_forces_at_classical_thermal_displacements_percent_of_harmonic": 15, "four_phonon_percent_of_heat_carrying_phonons_scattering": 10, "tunnelling_percent_of_conductivity": 17}, "structure": {"cell": {"a": 6.277, "b": 4.957, "c": 12.746, "beta": 91.27}, "sites": [["Rb", "2e", 0, 0.2066, 0.25], ["Li", "4g", 0.4962, 0.1713, 0.3656], ["Ga", "4g", 0.2348, 0.3166, 0.5643], ["B", "2f", 0.5, 0.6658, 0.25], ["B", "4g", 0.195, 0.184, 0.9587], ["O", "2f", 0.5, 0.3971, 0.25], ["O", "4g", 0.0447, 0.3007, 0.8938], ["O", "4g", 0.242, 0.0883, 0.4495], ["O", "4g", 0.3022, 0.331, 0.0349], ["O", "4g", 0.4007, 0.179, 0.6712]], "relaxed_in": "r²SCAN", "starting_structure": "a measured one from the Crystallography Open Database"}, "ground_state": {"method": "r²SCAN", "program": "dft", "energy_above_hull_meV_per_atom": 4, "magnetic_order": "none"}, "notes_on_the_results": {"notes": ["The isotopes' scattering is by Tamura's formula, with each atom's density of modes from our own sum over 9,803 wavevectors, in place of phono3py's widths.", "The four-phonon rates are our own sum of the golden rule. Beside the quartic constants, their amplitude has the cubic ones in second order, which cancel much of the quartic term where stiff bonds swing.", "Resonances, which the three-phonon rates already count, are subtracted from the four-phonon ones, and a rate that then falls below zero is set to zero.", "The direction of the lowest principal value lies 37° from c.", "The conductivity along c may not be converged, since the mesh of phonons has no more wavevectors along c than the coarser one that checks it.", "The conductivity would be 10% higher without four-phonon scattering, and unchanged in the relaxation-time approximation.", "Our own correction for the longest sound waves, which phono3py's mesh samples poorly, gives 12% of the conductivity.", "The grains' walls are taken to scatter every phonon. The conductivity in grains includes 0.37 W/(m K) of tunnelling, which was calculated again with the walls' scattering added to the modes' widths. The values by axis within one grain include tunnelling.", "Tunnelling isn't calculated again for the mean values without four-phonon scattering and with one isotope of each element, but is held at 0.36 W/(m K).", "By the fitted force constants, the lowest optical mode at Γ is 53 cm⁻¹, moving the atoms mostly along a, with 86% of its kinetic energy on Rb; and the lowest mode of the waves that double the cell, at q = (0, 0, 1/2), is 34 cm⁻¹, moving the atoms mostly along a, with 34% of its kinetic energy on Ga, 33% on O and 23% on Rb. Under 40 cm⁻¹ the fit can be off by tens of cm⁻¹, and can hide a weak instability. A mode can be low because its atoms are heavy, so these shares needn't show which atom is held most loosely.", "A separate calculation of its harmonic spectrum, by frozen waves, found no imaginary mode at its own wavevectors."]}, "run_times": {"this_property": ["Drawing of randomly displaced supercells: 5 s on 4 vCPUs (AMD EPYC).", "r²SCAN single point, 72 runs: from 6 s (102 atoms, 3 k-points) to 41 s (170 atoms, 6 k-points) on 16 vCPUs, summing to 17 min.", "r²SCAN single point, 2 runs (136 atoms, 1 k-point): 23 to 25 s each on 4 vCPUs (AMD EPYC).", "r²SCAN DFPT permittivity and Born charges with their ground state (34 atoms, 24 k-points, further k-points of its own for the field's response): 31 s on 16 vCPUs (AMD EPYC).", "phono3py and our own script, phonon Boltzmann transport with three-phonon scattering and randomly sampled four-phonon processes, after a fit of force constants to given forces (34 atoms, 147 three-phonon q-points): 26 min on 16 vCPUs (AMD EPYC).", "Together these used 12 vCPU-hours."]}}